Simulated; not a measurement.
{"formula": "KCuPuCl6", "space_group": "P-1", "property": "electric field gradients and quadrupole couplings", "method": {"name": "r²SCAN+U+rVV10 (U = 3 eV on Cu)", "program": "dft", "known_error": "In our tests on 74 crystals, none a known magnet or with a U, 83 quadrupole couplings lay typically 10% from the measured ones, but small ones can be far off, and in four salts with nearly degenerate d orbitals Fe's Mössbauer splittings were mostly 1.6 to 3 times too large."}, "notes": ["The gradients are for atoms at rest. Vzz is the tensor's principal value of largest size. A coupling is the size of eQVzz/h, for the isotope's tabulated quadrupole moment Q (Stone, IAEA, INDC(NDS)-0833, 2021). A site's number counts its element's sites in the structure's order.", "Spin–orbit coupling is left out, which can move the gradients at and beside Pu. In our tests it moved some heavy elements' by next to nothing, and Bi's in Bi₂Se₃ by over half.", "The gradients are those of the magnetic state, whose order, uneven filling of the orbitals or slight distortion can give a site a gradient or an asymmetry that the structure's symmetry forbids. Where it makes a site's atoms differ, the largest is given. An NQR line leaves out the hyperfine field of that order, which would split it.", "The remaining notes are on the crystal's structure and ground state.", "A partly filled 5f shell has several states in r²SCAN, and a calculation can end in one that is up to 0.1 eV per atom above the lowest, with another gap and another ranking of the magnetic orders. An order of the 5f electrons can distort a crystal far more here than it really does: in our tests it strained a cubic one by 3.5%.", "r²SCAN+U+rVV10 can choose the wrong magnetic order, or give one to a crystal that really has none."], "caution": "Some of these results are doubtful; see the notes after them.", "values": {"sites": {"K1": {"Vzz_1e21_V_per_m2": -0.74, "asymmetry": 0.35, "isotope": "39K", "quadrupole_coupling_size_MHz": 1.08, "highest_NQR_line_MHz": 0.551}, "K2": {"Vzz_1e21_V_per_m2": -0.78, "asymmetry": 0.12, "isotope": "39K", "quadrupole_coupling_size_MHz": 1.14, "highest_NQR_line_MHz": 0.572}, "Cu": {"Vzz_1e21_V_per_m2": -5.69, "asymmetry": 0.04, "Vzz_axis": "towards a neighbouring Cl", "isotope": "63Cu", "quadrupole_coupling_size_MHz": 30.3, "highest_NQR_line_MHz": 15.1}, "Pu": {"Vzz_1e21_V_per_m2": null}, "Cl1": {"Vzz_1e21_V_per_m2": -6.52, "asymmetry": 0.4, "isotope": "35Cl", "quadrupole_coupling_size_MHz": 12.9, "highest_NQR_line_MHz": 6.6}, "Cl2": {"Vzz_1e21_V_per_m2": -4.01, "asymmetry": 0.85, "isotope": "35Cl", "quadrupole_coupling_size_MHz": 7.93, "highest_NQR_line_MHz": 4.42}, "Cl3": {"Vzz_1e21_V_per_m2": -6.39, "asymmetry": 0.33, "isotope": "35Cl", "quadrupole_coupling_size_MHz": 12.6, "highest_NQR_line_MHz": 6.43}, "Cl4": {"Vzz_1e21_V_per_m2": -5.48, "asymmetry": 0.94, "isotope": "35Cl", "quadrupole_coupling_size_MHz": 10.8, "highest_NQR_line_MHz": 6.16}, "Cl5": {"Vzz_1e21_V_per_m2": -4.12, "asymmetry": 0.79, "isotope": "35Cl", "quadrupole_coupling_size_MHz": 8.15, "highest_NQR_line_MHz": 4.48}, "Cl6": {"Vzz_1e21_V_per_m2": -5.74, "asymmetry": 0.87, "isotope": "35Cl", "quadrupole_coupling_size_MHz": 11.3, "highest_NQR_line_MHz": 6.35}}}, "structure": {"cell": {"a": 6.483, "b": 6.513, "c": 13.464, "alpha": 90.87, "beta": 91.43, "gamma": 116.16}, "sites": [["K", "1a", 0, 0, 0], ["K", "1b", 0, 0, 0.5], ["Cu", "2i", 0.3308, 0.672, 0.2493], ["Pu", "2i", 0.3411, 0.6605, 0.7503], ["Cl", "2i", 0.0001, 0.6514, 0.1515], ["Cl", "2i", 0.0041, 0.3797, 0.367], ["Cl", "2i", 0.3458, 0.9986, 0.3479], ["Cl", "2i", 0.3527, 0.3929, 0.1335], ["Cl", "2i", 0.3779, 0.0021, 0.8664], ["Cl", "2i", 0.3885, 0.3513, 0.6361]], "relaxed_in": "r²SCAN+U+rVV10 (U = 3 eV on Cu)", "starting_structure": "a calculated one from the Alexandria database"}, "ground_state": {"method": "r²SCAN+U+rVV10", "program": "dft", "energy_above_hull_meV_per_atom": 58, "magnetic_order": "ferromagnetic", "kind_of_order_is_decided_in_this_method": false}, "notes_on_the_results": {"notes": ["In 10²¹ V/m², Vzz comes out as −12.2 (asymmetry 0.34) at Pu. That isn't given as a value, since the f shell may be partly filled, and this calculation can't be relied on for which of its orbitals are filled.", "By Löwdin's projections, Cu's d orbitals hold 9.73 electrons, and dxy + dx²−y² − (dxz + dyz)/2 − dz² is −0.23, with z along the axis of Vzz. These counts move charge from anions to cations, so they compare only between sites with like neighbours, and to about 0.03 electron. A positive imbalance makes Vzz more positive, but uneven p orbitals, which aren't counted, often outweigh it.", "At K1, K2, Cl1, Cl2, Cl3, Cl4, Cl5 and Cl6, a coarser mesh of k-points may change the gradient by up to a quarter, or by 0.04 × 10²¹ V/m² where it is small.", "Where the asymmetry is near 1, Vzz's sign and axis say little.", "The remaining notes are on the crystal's structure and ground state.", "The crystal's structure is within 0.1 Å of space group C2/c.", "The crystal's relaxation began in space group P-31c with 18 atoms in the primitive cell, and didn't keep that symmetry.", "The ground state's moments on plutonium are the spins alone, without the orbital moments that spin–orbit coupling brings. The real moments on plutonium, and their order, may be quite different, or they may vanish.", "The magnetic order is undecided, since the lowest states are too close to rank with confidence.", "The electrons with a U may settle in several states, and this is the lowest that a search found in this cell.", "The ground state's Fermi level lies about 0.2 eV above a gap of about 0.6 eV, with 2 electrons between them for every 18 atoms, and about 0.2 eV below a gap of about 0.3 eV, with 2 holes between them for every 18 atoms. r²SCAN puts the filled 5f levels of plutonium too high and the empty ones too low, which can close a gap, and then makes its magnetic order unreliable.", "The crystal comes out as a metal with its U, which suits insulators: a U favours moments, and an order of charges or orbitals that would open a gap can be missed."]}, "run_times": {"this_property": ["r²SCAN+U+rVV10 single point with electric field gradients, 2 runs (36 atoms, spin-polarised): 14 min (72 k-points) and 38 min (112 k-points) on 16 vCPUs (Intel Xeon).", "r²SCAN+U+rVV10 single point (36 atoms, 96 k-points, spin-polarised): 11 min on 32 vCPUs (Intel Xeon).", "Together these used 20 vCPU-hours."]}}